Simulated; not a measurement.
{"property": "adsorption energy beyond DFT", "adsorbate": "RuO4", "adsorbate_name": "ruthenium tetroxide", "adsorbate_formula": "O4Ru", "surface": "Mo(110), with half a layer of O in threefold hollows (2×1)", "series": ["Adsorption of compounds of Ru on Mo(110), with half a layer of O in threefold hollows (2×1), changing the ligands", "Adsorption of RuO4 on metals with adsorbed O, changing the metal, with its usual cover of O", "Adsorption of RuO4 on the metals, nitrides and oxides that meet in selective deposition, changing the surface"], "definition": "The energy of the slab with one adsorbate, less those of the relaxed clean slab and the free adsorbate, so that a negative one means binding. It has no zero-point, thermal or spin–orbit term.", "slab": "The slab was cut from the bulk crystal, with 4 atomic layers. The lowest 2 are held at the bulk's places. Its cell has 64 Mo and 8 O, and one adsorbate on one side, which is 0.89 per nm².", "structures": "A value beyond DFT is from single points on r²SCAN+rVV10's lattice and structures, and not at its own minimum. The structure with the adsorbate is the lowest found in which it stays whole, from poses that learned potentials proposed. 3 of its O are each bonded to 3 Mo of the surface. Within the slab 2 Mo–O bonds opened and 2 Mo–O bonds formed.", "methods": {"RPA": "Exact exchange and the RPA's correlation on PBEsol's orbitals, with PAW, cutoffs of 570 eV for the orbitals and 200 eV for the response, and the DFT code's own corrections for that cutoff and for the mesh. It takes the whole slab, without spin, in a cell 24 Å high, with a shifted 2×2 mesh, and the free adsorbate in a box. The slab has Fermi–Dirac smearing of 0.1 eV.", "the functionals": "Plane-wave PAW DFT, with a dipole correction and Gaussian smearing of 0.2 eV, extrapolated to none. r²SCAN+rVV10 relaxed the slabs at a cutoff of 570 eV with a Γ-centred 3×3 mesh. rev-vdW-DF2 and vdW-DF2 each relaxed the lowest structure and its references again, with no search of its own (so a looser form may be lower in it) and with the slab scaled to its own lattice, at 510 eV (570 for vdW-DF2). The free adsorbate is in a box, at Γ with 0.01 eV of smearing. The DFT code's cutoffs are the middle of a smooth edge, and its single points have its search for lower electronic states. The slab's runs have no spin, and that with the adsorbate was tested for a magnetic state."}, "known_errors": {"beyond DFT": "This sort of face and adsorbate is unchecked against measurements. Against 16 measured energies of NH₃ and small organic molecules on Cu, Ag, Au and Pt, RPA erred by 0.12 eV (18%) on average, and missed our marks for changes between like cases; r²SCAN+rVV10 erred by 0.22 eV (31%) in the same cases. In tests of convergence alone, a finer mesh or a higher response cutoff moved the RPA by 0.01 eV (1%) on average.", "the functionals": "This sort of face wasn't checked against measurements. On others r²SCAN+rVV10 mostly bound small adsorbates too strongly, with mean errors of 23% for atoms, radicals and CO on bare metals, 31% for other molecules there and 41% on bare conducting compounds. Against the RPA on its own structures, on Cu, Ru, Mo and TiN, r²SCAN+rVV10 bound molecules more strongly by 0.42 eV on average (44%, in 38 cases), and atoms and radicals by 0.45 eV (12%, in 17). rev-vdW-DF2 did so by 21% and 13%. In 70 random cases, two searches that were at least as thorough as this one differed by over 0.05 eV in five (by up to 1.2 eV, or about 50%), and in a sixth only one of them found a minimum with the molecule whole. So a lower structure is missed in a few per cent or more. In 25 cases, 1.3 to 2 times the area moved the energy by 0.02 eV on average (1%), and 0.19 at most. On ten metallic faces two more held layers moved CO's and O's energies by 0.06 eV on average (2%), and by 0.13 at most."}, "notes": ["The pattern of O is borrowed from W(110).", "In r²SCAN+rVV10 the search also met a lower product of a reaction, so the whole adsorbate is at best metastable."], "doubts": ["Some of these results are doubtful; see the notes after them."], "adsorption_energy_eV": {"RPA": -6.61, "r²SCAN+rVV10": -6.68, "rev-vdW-DF2": -5.82}, "agreement": "All the methods agree on the sign.", "structure": {"about": "In Å, from the slab's nearest atom, with z along the outward normal.", "cell_ang": [[10.891, 0.0, 0.0], [-3.63, 10.268, 0.0], [0.0, 0.0, 25.0]], "adsorbate": ["Ru -1.62 -0.77 2.68", "O -1.71 -0.73 4.30", "O -1.30 0.79 1.37", "O -0.34 -1.68 1.35", "O -2.95 -1.61 1.32"], "nearest_atoms_of_the_slab": ["Mo 0.00 0.00 0.00", "Mo -1.70 -2.59 0.01", "Mo 0.98 -2.54 0.00", "Mo -2.71 0.02 -0.02", "Mo -4.44 -2.54 -0.03", "Mo -0.98 2.56 0.03", "O 2.40 -1.68 1.17", "O -2.17 -4.24 1.17", "O -4.05 0.97 1.16", "O 1.46 0.88 1.19", "O -5.73 -1.62 1.18", "Mo -3.59 2.55 0.00", "O 0.49 3.44 1.15", "Mo -5.50 0.05 0.01", "Mo -3.54 -1.33 -2.20", "Mo -0.82 -1.32 -2.22", "Mo -1.72 1.27 -2.23", "Mo -3.62 -5.03 -0.04", "Mo 2.76 -0.04 -0.02", "Mo -0.80 -5.17 0.02", "Mo 1.89 2.48 0.01"]}, "notes_on_the_results": {"doubts": ["It counts as whole, but has 3 Ru–O bonds stretched by over 18%, and so has gone part of the way to a reaction."]}, "run_times": ["the RPA on PBEsol's orbitals, in the DFT code, 2 runs (72 to 77 atoms): 219 to 227 s each on one H200.", "the RPA on PBEsol's orbitals, for the free adsorbate, in the DFT code (5 atoms): 15 s on one H200."]}